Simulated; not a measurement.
{"formula": "SrMgZnF6", "space_group": "P-31c", "property": "shifts of the vibrations at Γ with pressure", "method": {"name": "harmonic modes at Γ, from force constants by perturbation theory in r²SCAN, in cells with 2% less and more volume, with the shape and atoms relaxed", "program": "The DFT code, with our own scripts for the modes and their slopes", "known_error": "In our tests on 14 insulators without moments, half of 62 measured slopes, all under 10 cm⁻¹ per GPa, were met within 0.4, and nine in ten within 1.1."}, "notes": ["A Grüneisen parameter is −d ln ν/d ln V, and a slope is that times the frequency over the bulk modulus, both at zero pressure and 0 K.", "In our tests, two codes' Grüneisen parameters differed by up to 0.15 for lines above 170 cm⁻¹, and mostly by up to 0.4 for those from 90 to 150, and none under 90 was compared. For a line near 90 cm⁻¹ that pressure softens fast, they were −5.9 and −4.4.", "Polar modes are taken at their transverse frequencies.", "The remaining notes are on the crystal's structure and ground state.", "The gap of a halide in r²SCAN is typically 25 to 35% too narrow, by our tests."], "values": {"highest_mode_slope_cm-1_per_GPa": 7.1, "highest_mode_gruneisen_parameter": 0.99, "least_gruneisen_parameter_of_modes_from_50_cm-1": -3.6, "modes": [{"frequency_cm-1": 84, "symmetry": "Eg", "allowed_in": "Raman", "gruneisen_parameter": 1.7, "slope_cm-1_per_GPa": 2.0, "kinetic_energy_and_motion": "F 56%, Zn 34%"}, {"frequency_cm-1": 98, "symmetry": "A2u", "allowed_in": "infrared", "gruneisen_parameter": -3.6, "slope_cm-1_per_GPa": -4.9, "kinetic_energy_and_motion": "F 67%, Sr 33%"}, {"frequency_cm-1": 100, "symmetry": "A2g", "allowed_in": "neither Raman nor infrared", "gruneisen_parameter": 0.3, "slope_cm-1_per_GPa": 0.4, "kinetic_energy_and_motion": "F 52%, Zn 44%"}, {"frequency_cm-1": 106, "symmetry": "Eu", "allowed_in": "infrared", "gruneisen_parameter": -0.4, "slope_cm-1_per_GPa": -0.6, "kinetic_energy_and_motion": "Sr 55%, F 45%"}, {"frequency_cm-1": 121, "symmetry": "Eu", "allowed_in": "infrared", "gruneisen_parameter": 0.1, "slope_cm-1_per_GPa": 0.2, "kinetic_energy_and_motion": "F 56%, Sr 40%"}, {"frequency_cm-1": 136, "symmetry": "Eg", "allowed_in": "Raman", "gruneisen_parameter": -0.5, "slope_cm-1_per_GPa": -0.9, "kinetic_energy_and_motion": "F 97%"}, {"frequency_cm-1": 136, "symmetry": "Eu", "allowed_in": "infrared", "gruneisen_parameter": 1.2, "slope_cm-1_per_GPa": 2.3, "kinetic_energy_and_motion": "Sr 59%, F 34%"}, {"frequency_cm-1": 154, "symmetry": "A2g", "allowed_in": "neither Raman nor infrared", "gruneisen_parameter": -0.5, "slope_cm-1_per_GPa": -1.1, "kinetic_energy_and_motion": "F 39%, Zn 37%, Mg 24%"}, {"frequency_cm-1": 156, "symmetry": "A2u", "allowed_in": "infrared", "gruneisen_parameter": -0.1, "slope_cm-1_per_GPa": -0.2, "kinetic_energy_and_motion": "Zn 59%, Mg 18%, F 15%"}, {"frequency_cm-1": 167, "symmetry": "A1u", "allowed_in": "neither Raman nor infrared", "gruneisen_parameter": 0.3, "slope_cm-1_per_GPa": 0.6, "kinetic_energy_and_motion": "Sr 89%"}, {"frequency_cm-1": 195, "symmetry": "Eu", "allowed_in": "infrared", "gruneisen_parameter": 0.04, "slope_cm-1_per_GPa": 0.1, "kinetic_energy_and_motion": "F 61%, Zn 30%"}, {"frequency_cm-1": 196, "symmetry": "A1u", "allowed_in": "neither Raman nor infrared", "gruneisen_parameter": 0.01, "slope_cm-1_per_GPa": 0.0, "kinetic_energy_and_motion": "F 95%"}, {"frequency_cm-1": 203, "symmetry": "Eg", "allowed_in": "Raman", "gruneisen_parameter": 0.16, "slope_cm-1_per_GPa": 0.5, "kinetic_energy_and_motion": "F 73%, Zn 26%"}, {"frequency_cm-1": 216, "symmetry": "A1g", "allowed_in": "Raman", "gruneisen_parameter": 0.09, "slope_cm-1_per_GPa": 0.3, "kinetic_energy_and_motion": "F 100%"}, {"frequency_cm-1": 242, "symmetry": "A2g", "allowed_in": "neither Raman nor infrared", "gruneisen_parameter": 1.27, "slope_cm-1_per_GPa": 4.2, "kinetic_energy_and_motion": "F 76%, Mg 23%"}, {"frequency_cm-1": 257, "symmetry": "A2u", "allowed_in": "infrared", "gruneisen_parameter": 2.08, "slope_cm-1_per_GPa": 7.3, "kinetic_energy_and_motion": "F 55%, Sr 30%"}, {"frequency_cm-1": 269, "symmetry": "Eu", "allowed_in": "infrared", "gruneisen_parameter": 1.58, "slope_cm-1_per_GPa": 5.8, "kinetic_energy_and_motion": "F 97%; stretches Zn–F"}, {"frequency_cm-1": 274, "symmetry": "Eg", "allowed_in": "Raman", "gruneisen_parameter": 1.67, "slope_cm-1_per_GPa": 6.3, "kinetic_energy_and_motion": "F 94%; stretches Zn–F"}, {"frequency_cm-1": 285, "symmetry": "Eu", "allowed_in": "infrared", "gruneisen_parameter": 1.08, "slope_cm-1_per_GPa": 4.2, "kinetic_energy_and_motion": "F 50%, Zn 30%, Mg 17%"}, {"frequency_cm-1": 289, "symmetry": "Eg", "allowed_in": "Raman", "gruneisen_parameter": 0.8, "slope_cm-1_per_GPa": 3.2, "kinetic_energy_and_motion": "F 56%, Zn 25%, Mg 18%"}, {"frequency_cm-1": 324, "symmetry": "Eu", "allowed_in": "infrared", "gruneisen_parameter": 1.72, "slope_cm-1_per_GPa": 7.6, "kinetic_energy_and_motion": "F 95%"}, {"frequency_cm-1": 325, "symmetry": "Eg", "allowed_in": "Raman", "gruneisen_parameter": 1.69, "slope_cm-1_per_GPa": 7.5, "kinetic_energy_and_motion": "F 98%"}, {"frequency_cm-1": 357, "symmetry": "A2u", "allowed_in": "infrared", "gruneisen_parameter": 1.31, "slope_cm-1_per_GPa": 6.4, "kinetic_energy_and_motion": "F 83%, Zn 15%; stretches Zn–F"}, {"frequency_cm-1": 373, "symmetry": "A2g", "allowed_in": "neither Raman nor infrared", "gruneisen_parameter": 1.58, "slope_cm-1_per_GPa": 8.1, "kinetic_energy_and_motion": "F 84%; stretches Zn–F"}, {"frequency_cm-1": 376, "symmetry": "Eu", "allowed_in": "infrared", "gruneisen_parameter": 1.35, "slope_cm-1_per_GPa": 7.0, "kinetic_energy_and_motion": "F 68%, Mg 27%; stretches Zn–F"}, {"frequency_cm-1": 379, "symmetry": "Eg", "allowed_in": "Raman", "gruneisen_parameter": 1.35, "slope_cm-1_per_GPa": 7.0, "kinetic_energy_and_motion": "F 71%, Mg 25%; stretches Zn–F"}, {"frequency_cm-1": 403, "symmetry": "A1g", "allowed_in": "Raman", "gruneisen_parameter": 0.99, "slope_cm-1_per_GPa": 5.4, "kinetic_energy_and_motion": "F 100%"}, {"frequency_cm-1": 408, "symmetry": "A1u", "allowed_in": "neither Raman nor infrared", "gruneisen_parameter": 0.99, "slope_cm-1_per_GPa": 5.5, "kinetic_energy_and_motion": "F 100%"}, {"frequency_cm-1": 429, "symmetry": "A2u", "allowed_in": "infrared", "gruneisen_parameter": 1.41, "slope_cm-1_per_GPa": 8.3, "kinetic_energy_and_motion": "Mg 57%, F 41%; stretches Mg–F"}, {"frequency_cm-1": 448, "symmetry": "Eu", "allowed_in": "infrared", "gruneisen_parameter": 1.55, "slope_cm-1_per_GPa": 9.5, "kinetic_energy_and_motion": "F 55%, Mg 43%; stretches Mg–F"}, {"frequency_cm-1": 452, "symmetry": "A1g", "allowed_in": "Raman", "gruneisen_parameter": 1.18, "slope_cm-1_per_GPa": 7.3, "kinetic_energy_and_motion": "F 100%"}, {"frequency_cm-1": 453, "symmetry": "Eg", "allowed_in": "Raman", "gruneisen_parameter": 1.55, "slope_cm-1_per_GPa": 9.6, "kinetic_energy_and_motion": "F 55%, Mg 43%; stretches Mg–F"}, {"frequency_cm-1": 461, "symmetry": "A1u", "allowed_in": "neither Raman nor infrared", "gruneisen_parameter": 1.21, "slope_cm-1_per_GPa": 7.6, "kinetic_energy_and_motion": "F 94%"}, {"frequency_cm-1": 524, "symmetry": "A2g", "allowed_in": "neither Raman nor infrared", "gruneisen_parameter": 0.99, "slope_cm-1_per_GPa": 7.1, "kinetic_energy_and_motion": "F 49%, Mg 43%; stretches Mg–F"}], "bulk_modulus_GPa": 73, "percent_change_of_axes_for_1_percent_of_volume": {"a": 0.24, "c": 0.53}}, "structure": {"cell": {"a": 5.268, "c": 10.397}, "sites": [["Sr", "2b", 0, 0, 0], ["Mg", "2c", "1/3", "2/3", 0.25], ["Zn", "2d", "2/3", "1/3", 0.25], ["F", "12i", 0.0065, 0.3696, 0.1439]], "relaxed_in": "r²SCAN", "starting_structure": "a calculated one from the Alexandria database"}, "ground_state": {"method": "r²SCAN", "program": "dft", "energy_above_hull_meV_per_atom": 17, "magnetic_order": "none"}, "notes_on_the_results": {"notes": ["A separate calculation of its harmonic spectrum, by frozen waves, found no imaginary mode at its own wavevectors."]}, "run_times": {"this_property": ["r²SCAN relaxation in a fixed cell, 7 runs (18 atoms, 196 k-points): from 8 s (1 step) to 14 s (4 steps) on 16 vCPUs (AMD EPYC), summing to 73 s.", "r²SCAN DFPT Γ-point phonons with their ground state, 3 runs (18 atoms, 48 k-points): 23 to 30 s each on 16 vCPUs (Intel Xeon), summing to 82 s.", "Together these used 41 vCPU-minutes."]}}